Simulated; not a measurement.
{"formula": "Ta2GaC", "space_group": "R3m", "property": "optical response and colour of a metal", "method": {"name": "r²SCAN", "program": "dft", "known_error": "In our tests on 21 metals, its reflectance near 633 nm missed the measured one by 4 percentage points in the median, but by 19 to 28 in copper, TiN and AuAl₂, and in an earlier test by 38 in VN."}, "notes": ["The spectrum is that of independent particles, without local fields or spin–orbit coupling. The free electrons' damping isn't calculated, but taken as 0.1 eV. The transitions between bands are smeared by 0.1 eV, and their lifetimes, which would smooth peaks and dips, are left out.", "A reflectance is a flat surface's at normal incidence, and the colour is that of its mirror reflection in daylight. They and ε are means over polarisations. The film is free-standing and has that mean ε, and the sunlight is AM1.5G. The sphere is far smaller than the wavelength, and a value for a range is a mean over photon energy.", "The lowest plasmon is taken as the first energy at which ε₁ rises through zero with an ε₂ under 2, or under 5 if that zero is sharp. The strongest peak of energy loss can lie far higher. Over 8 eV ε₁ often grazes zero, so the plasmon can be many eV wide, and another zero could have counted. Its energy hasn't been tested against measurement."], "structure": {"cell": {"a": 3.087, "c": 20.558}, "sites": [["Ta", "3a", 0, 0, 0], ["Ta", "3a", 0, 0, 0.2117], ["Ga", "3a", 0, 0, 0.4382], ["C", "3a", 0, 0, 0.6061]], "relaxed_in": "r²SCAN", "starting_structure": "a calculated one from the Alexandria database"}, "values": {"unscreened_plasma_energy_of_free_electrons_eV": 5.09, "least_unscreened_plasma_energy_over_polarisations_eV": 2.48, "polarisation_of_plasmon_and_onset": "across c", "lowest_plasmon_eV": 21.1, "interband_onset_eV": null, "reflectance_percent": {"450 nm": 46, "550 nm": 47, "633 nm": 51, "650 nm": 53}, "permittivity_at_633_nm": {"ε1": 2.3, "ε2": 19}, "interband_ε2": {"0.5 eV": 15, "0.75 eV": 16, "1 eV": 17, "1.25 eV": 17, "1.5 eV": 23, "2 eV": 18, "3 eV": 15, "5 eV": 11}, "colour_CIELAB": {"L*": 74, "a*": 2, "b*": 2, "C*": 2}, "sunlight_absorbed_by_an_opaque_piece_percent": 46, "daylight_through_a_10_nm_film_percent": 25, "width_of_hyperbolic_range_eV": 0.04, "absorption_of_a_small_sphere_in_water_um2_per_um3": {"400 to 700 nm": 13, "700 to 1350 nm": 5.1}, "mean_interband_ε2_from_800_to_2500_nm": 17}, "ground_state": {"method": "r²SCAN", "program": "dft", "energy_above_hull_meV_per_atom": 0, "magnetic_order": "none"}, "notes_on_the_results": {"notes": ["The free electrons' plasma energy is 5.09 eV (6.0 across c and 2.5 along c). The plasmon is given for light polarised across c, where the crystal conducts best. That polarisation's ε₁ first rises through zero at 1.32 eV, but with an ε₂ of 21 that is too damped to count as a plasmon. The lowest zero that is sharp, or has little loss, is the plasmon at 21.10 eV.", "Up to 8 eV, the mean ε₂ of the transitions between bands has a local peak of 27 at 1.6 eV. For light polarised across c, the ε₂ of the transitions between bands is already over 1 at 0.3 eV, the lowest energy that is looked at, so no onset is given. A clear window, in which it stays under 1 just above the plasmon, is looked for only where the plasmon lies under 5 eV.", "At 633 nm, by axis, ε is −0.26 + 16i across c and 7.6 + 25i along c. Depending on the polarisation, it reflects 50% across c and 53% along c, a contrast of 3 points.", "The absorption of a small sphere of it in water has no strong, clear peak between 0.5 and 5 eV, but rises to 42 μm² per μm³ by 5 eV. The sphere's plasmon needs ε₁ near −3.5 and a small ε₂.", "From 0.37 eV to 1.31 eV, ε₁ is negative for one polarisation and positive for another, and that is the widest of several such stretches. But to count as hyperbolic it has to be larger in size than ε₂ in both, and no such range is 0.05 eV wide. Within that stretch it comes nearest at 0.83 eV, where ε is −24 + 23i across c and 18 + 18i along c."]}, "run_times": {"this_property": ["r²SCAN single point with independent-particle optics (4 atoms, 1,323 k-points, 29 empty bands): 3.0 min on 4 vCPUs (AMD EPYC)."]}}